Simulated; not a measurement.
{"formula": "YCu3Ni4O12", "space_group": "Im-3", "property": "magnetocrystalline anisotropy and orbital moments", "method": {"name": "r²SCAN with spin–orbit coupling, by second variation with a local stand-in for r²SCAN's exchange–correlation kernel in the spins' response", "program": "dft", "known_error": "On 20 ferromagnetic metals in our tests, given their measured structures and orders, it had the measured easy direction for 15 and the anisotropy constant within a factor of two for 10, but another order can reverse its sign."}, "notes": ["The finest k-mesh has 216 points, with 109 empty bands and a smearing of 0.1 eV.", "By its cubic symmetry the crystal has no anisotropy of second order.", "The remaining notes are on the crystal's structure and ground state.", "r²SCAN+U can choose the wrong magnetic order, or give one to a crystal that really has none."], "caution": "The crystal's structure or ground state is in some doubt; see the notes after the results.", "values": {"anisotropy_constant_MJ_per_m3": null}, "structure": {"cell": {"a": 7.186}, "sites": [["Y", "2a", 0, 0, 0], ["Cu", "6b", 0, 0.5, 0.5], ["Ni", "8c", 0.25, 0.25, 0.25], ["O", "24g", 0, 0.171, 0.3058]], "relaxed_in": "r²SCAN+U (U = 3 eV on Cu and 2.4 eV on Ni)", "starting_structure": "a calculated one from the Materials Project"}, "ground_state": {"method": "r²SCAN+U", "program": "dft", "energy_above_hull_meV_per_atom": 38, "magnetic_order": "ferromagnetic"}, "notes_on_the_results": {"notes": ["None of the figures below is given as a value, since it is an oxide or a halide that comes out as a metal, which is often false and then spoils the anisotropy.", "Spin–orbit coupling is added to the collinear state by second variation. In r²SCAN the spin moments within atomic spheres are Cu 0.08, Ni 0.91 μB. This calculation leaves out the U, so its moments and gap differ from the ground state's. The net spin moment gives μ₀M = 0.25 T.", "Orbital moments within atomic spheres, in second variation, with the spins along a, and positive where parallel to the atom's spin: Cu 0.003; Ni 0.036 μB.", "The remaining notes are on the crystal's structure and ground state.", "The Ni ions lie on a symmetry axis and, by a rough count from the net moment, may have their d level partly filled, and no run started from a Jahn–Teller distortion that alternates from ion to ion. So r²SCAN+U could have missed a gap that needs such a distortion, or an order of the orbitals or charges.", "The crystal comes out as a metal with its U, which suits insulators: a U favours moments, and an order of charges or orbitals that would open a gap can be missed."]}, "run_times": {"this_property": ["r²SCAN single point with force-theorem magnetic anisotropy (20 atoms, 6×6×6 k-mesh, spin-polarised): 33 s on 16 vCPUs (AMD EPYC)."]}}